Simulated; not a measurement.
{"formula": "Na2Se2O7", "space_group": "P-1", "property": "effective masses", "method": {"name": "r²SCAN without spin–orbit coupling or phonons, as the bare bands' conductivity masses, averaged over each edge's carriers at 300 K", "program": "The DFT code and BoltzTraP2 26.3.1", "known_error": "We have no test on bands as narrow as its holes', whose masses depend strongly on the functional, and whose real carriers often hop as small polarons, while in our tests the electrons' masses of 12 semiconductors were 8% off HSE06's."}, "notes": ["A carrier's mass is the harmonic mean over directions.", "The distance to the next band is the least at one k-point, among the states within 0.1 eV of the edge.", "A density-of-states mass gives the effective density of states at 300 K, and can lie under the conductivity mass where a band isn't parabolic.", "Coordinates of k are in the reciprocal axes of the conventional cell.", "The remaining notes are on the crystal's structure and ground state.", "The gap in r²SCAN is typically 20 to 30% too narrow, by our tests."], "caution": "The crystal's structure or ground state is in some doubt; see the notes after the results.", "values": {"electron_mass_mₑ": 0.65, "electron_masses_by_direction_mₑ": {"at 20° from the normal to the bc plane": 0.59, "at 18° from c": 0.67, "at 23° from [11−1]": 0.71}, "electron_density_of_states_mass_mₑ": 0.64, "effective_density_of_conduction_states_at_300_K_per_cm3": 1.3e+19, "conduction_bottom_at": "Γ", "distance_to_the_next_conduction_band_eV": 1.02, "hole_mass_mₑ": 9.4, "hole_masses_by_direction_mₑ": {"at 17° from [10−1]": 5.7, "at 2° from [111]": 9.8, "at 9° from [1−10]": 23}, "hole_density_of_states_mass_mₑ": 7.8, "effective_density_of_valence_states_at_300_K_per_cm3": 5.5e+20, "valence_top_at": "zone-boundary point k = (0, 0.5, 0.5)", "distance_to_the_next_valence_band_eV": 0.04}, "structure": {"cell": {"a": 6.974, "b": 6.96, "c": 7.053, "alpha": 82.28, "beta": 65.88, "gamma": 81.57}, "sites": [["Na", "2i", 0.2305, 0.3517, 0.3974], ["Na", "2i", 0.2449, 0.9293, 0.7653], ["Se", "2i", 0.2516, 0.8615, 0.2802], ["Se", "2i", 0.3058, 0.4033, 0.8627], ["O", "2i", 0.1468, 0.4239, 0.1019], ["O", "2i", 0.1329, 0.6904, 0.4489], ["O", "2i", 0.132, 0.9701, 0.1352], ["O", "2i", 0.2452, 0.2727, 0.7267], ["O", "2i", 0.3337, 0.0085, 0.3861], ["O", "2i", 0.4056, 0.6016, 0.7363], ["O", "2i", 0.4785, 0.7477, 0.0873]], "relaxed_in": "r²SCAN", "starting_structure": "a calculated one from the Materials Project"}, "ground_state": {"method": "r²SCAN", "program": "dft", "energy_above_hull_meV_per_atom": 0, "magnetic_order": "none"}, "notes_on_the_results": {"notes": ["The remaining notes are on the crystal's structure and ground state.", "Learned potentials relaxed some other structures of this formula and put them higher, and DFT didn't calculate them, so one may still be lower."]}, "run_times": {"this_property": ["r²SCAN single point with band energies, 5 runs (22 atoms, 36 k-points): from 17 s (bands at 92 k-points) to 30 s (bands at 320 k-points) on 16 vCPUs (AMD EPYC), summing to 2.1 min.", "BoltzTraP2, band interpolation and Boltzmann transport (22 atoms, 6 bands, 623 irreducible k-points): 9 s on 4 vCPUs (AMD EPYC).", "Together these used 34 vCPU-minutes."]}}